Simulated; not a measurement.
{"formula": "Ti4Zn3In", "space_group": "P4/mmm", "property": "orbital make-up of the electronic states", "method": {"name": "r²SCAN, with Löwdin's projections of the states", "program": "our DFT code", "known_error": "In our tests on 61 crystals, our DFT code and VASP agreed within 0.05 eV on a centre and 1 point on a share nine times in ten, but another choice of orbitals often changes a share by 10 to 60% of itself, and typically moves a centre by 0.1 eV, or by 0.3 for an early metal's d and 0.7 for a metal's p."}, "notes": ["Our DFT code projects the states on free atoms' orbitals, made orthogonal by Löwdin's method, and our own script averages over energy, so counts and shares are approximate.", "A shell's centre is the mean energy of the middle 80% of its filled states, over all its element's atoms, and its marks are the means around their 10% and 90% points. Its count includes its share of the bonds, so a formally empty shell has one too.", "In our tests against measurement (in arXiv:1505.05245 and arXiv:2007.11150), r²SCAN put the d states of Zn and Cd 1.6 to 3.2 eV too high.", "Energies are from the Fermi level, and states are counted down to −17 eV. A shell may have gaps between its marks, so its centre is a mean and needn't be a level. Weight in a distant band can pull a mark far out, and the centre too.", "Densities of states are of both spins, and are converged to about 5%, except beside narrow peaks and in dips. Those at the Fermi level are averaged over about 0.1 eV, so beside a steep edge they take in its tail.", "The rest of the states lies in shells that aren't named, such as most elements' outer s, or in no orbital, as between the atoms. Most metals' empty p shells aren't projected on, so their neighbours' counts and shares take in part of that weight.", "These states are calculated without spin–orbit coupling, which would split In 5p.", "The remaining notes are on the crystal's structure and ground state.", "r²SCAN can give a metal moments that are too large, or that the real one lacks, and can choose the wrong order."], "structure": {"cell": {"a": 4.003, "c": 8.163}, "sites": [["Ti", "4i", 0, 0.5, 0.2355], ["Zn", "1a", 0, 0, 0], ["Zn", "1b", 0, 0, 0.5], ["Zn", "1c", 0.5, 0.5, 0], ["In", "1d", 0.5, 0.5, 0.5]], "relaxed_in": "r²SCAN", "starting_structure": "a calculated one from the Alexandria database"}, "values": {"filled_shells": {"Ti 3d": {"electrons_per_atom": 3.1, "centre_eV": -1.52, "lower_mark_eV": -4.1, "upper_mark_eV": -0.4}, "Zn 3d": {"electrons_per_atom": 9.9, "centre_eV": -7.29, "lower_mark_eV": -7.6, "upper_mark_eV": -7.0}, "In 5s": {"electrons_per_atom": 1.3, "centre_eV": -6.32, "lower_mark_eV": -8.6, "upper_mark_eV": -3.1}, "In 5p": {"electrons_per_atom": 3.0, "centre_eV": -2.86, "lower_mark_eV": -6.4, "upper_mark_eV": -0.8}}, "states_at_the_fermi_level_per_eV_per_atom": 0.35, "mean_states_per_eV_per_atom_in_ranges_from_the_fermi_level": {"−1.5 to 0 eV": 0.78, "−0.3 to 0 eV": 0.4, "0 to 0.3 eV": 0.39, "0 to 1.5 eV": 0.78}, "shares_at_the_fermi_level_percent": {"Ti 3d": 80, "In 5p": 6, "Zn 3d": 1, "the rest": 13}, "states_at_the_fermi_level_per_eV_per_atom_of_its_element": {"Ti 3d": 0.55, "Zn 3d": 0.011, "In 5s": 0.006, "In 5p": 0.16}}, "ground_state": {"method": "r²SCAN", "program": "our DFT code", "energy_above_hull_meV_per_atom": 0, "magnetic_order": "antiferromagnetic"}, "notes_on_the_results": {"notes": ["Within 1.5 eV of the Fermi level the density of states, per eV and atom and averaged over about 0.1 eV, is highest (1.31) at the upper end of that range. Within 1.5 eV of the Fermi level it is lowest (0.35) at the Fermi level."]}, "run_times": {"this_property": ["Our DFT code, r²SCAN single point with density of states (16 atoms, 243 k-points, 1,024-point k-mesh for the density of states, spin-polarised): 36 s on 16 vCPUs (AMD EPYC)."]}}